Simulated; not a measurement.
{"formula": "BaZn2(BO3)2", "space_group": "P-1", "property": "band gap", "method": {"name": "HSE06, without phonons or spin–orbit coupling, but for the values that name the coupling", "program": "dft", "known_error": "In our tests on crystals other than halides to which it gave 4 to 6 eV, HSE06 missed 14 measured band gaps by 0.4 eV on average, nearly always too narrow, and 28 edges of absorption by as much, either way."}, "notes": ["HSE06's band edges were sought on its k-mesh, at points where the ground state's bands lie at or near their edges, and where its own levels pointed to a narrower gap. So a place that symmetry doesn't fix is usually taken from those bands, and is only rough.", "Coordinates of k are in the reciprocal axes of the conventional cell."], "caution": "The crystal's structure or ground state is in some doubt; see the notes after the results.", "values": {"band_gap_eV": 5.0, "gap_type": "indirect", "valence_top_at": "near k = (0.59, 0.26, 0.13)", "conduction_bottom_at": "Γ", "least_direct_gap_eV": 5.52, "least_direct_gap_at": "Γ", "band_gap_with_spin_orbit_eV": 5.0}, "structure": {"cell": {"a": 4.964, "b": 5.14, "c": 6.901, "alpha": 86.95, "beta": 72.48, "gamma": 62.17}, "sites": [["Ba", "1a", 0, 0, 0], ["Zn", "2i", 0.439, 0.3073, 0.6414], ["B", "2i", 0.2578, 0.3154, 0.279], ["O", "2i", 0.0186, 0.5497, 0.2283], ["O", "2i", 0.3105, 0.032, 0.2489], ["O", "2i", 0.4819, 0.3506, 0.3439]], "relaxed_in": "r²SCAN", "starting_structure": "a calculated one from the Alexandria database"}, "ground_state": {"method": "r²SCAN", "program": "dft", "energy_above_hull_meV_per_atom": 38, "band_gap_eV": 3.73, "magnetic_order": "none"}, "notes_on_the_results": {"notes": ["Spin–orbit coupling doesn't change the gap in r²SCAN on this structure, and so is taken not to change HSE06's.", "The remaining notes are on the crystal's structure and ground state.", "Another structure of this formula, a measured one (COD 1511004) in space group P2_12_12_1, lies 33 meV per atom below the crystal."]}, "run_times": {"this_property": ["HSE06 single point with band energies (11 atoms, 48 k-points, bands at 5 k-points): 15 s on 16 vCPUs (AMD EPYC).", "r²SCAN+SOC single point with band energies (11 atoms, 75 k-points, with a search for the band edges over many further k-points): 14 s on 16 vCPUs (AMD EPYC).", "Together these used 7.7 vCPU-minutes.", "Of these, the runs added for a study of the band edges with spin–orbit coupling (methods run: r²SCAN+SOC) used 3.7 vCPU-minutes.", "A calculation may also rest on runs that weren't added for it."]}}